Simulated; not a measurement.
{"subject": "Diffusion of Ta along the Σ3 (110) twist boundary of Mo (bcc)", "series": ["Solutes and the host's own atoms diffusing along the Σ3 (110) twist boundary of Mo (bcc), in which the moving element changes", "Diffusion of Ta along grain boundaries of Mo (bcc), in which the boundary changes", "Diffusion of Ta along the Σ3 (110) twist boundary of metals, in which the host changes"], "method": "Plane-wave PAW r²SCAN in our DFT code, at a cutoff of 450 eV, with no spin–orbit coupling, zero-point energy, tunnelling or entropy. The periodic cell has 156 sites and one defect, 9.5 Å from its images. Its size is fixed, as are the atoms at its second boundary, 15.6 Å away on one side and 13.5 Å on the other side. The perfect crystal's cell has 128 sites, and meshes that are about as dense. A learned potential proposed the defect's forms and the hops between them, some of several atoms at once, within about 4.5 Å of the boundary. An optimiser of ours then relaxed on r²SCAN's forces the forms that might be lowest, and the forms and saddles of the lowest routes, aiming at 0.03 eV/Å, on 4 k-points and with a Gaussian smearing of 0.25 eV. Those runs had no spin. It passed by those of the host's hops that the potential, corrected by the case's DFT results, put about 0.3 eV or more under their route's top. Hops in which atoms pass from site to site in a ring round the cell were left out. Each relaxed hop was traced from end to end, in steps that move no atom by more than about 1 Å, so a short one may have no points but its ends and its top. No frequencies were calculated. Each energy is a single point on 23 k-points, with a search for lower electronic states, extrapolated from a smearing of 0.15 eV. There the program solves a few k-points and interpolates to the rest, and the search's trials take a coarser mesh. The other methods are such single points on r²SCAN's deciding structures, on 23 k-points, scaled to their own volume of Mo: PBEsol (300 eV, lengths × 0.9932) and RPBE (300 eV, lengths × 1.008). Lengths, charges and moments are r²SCAN's. A route is a chain of hops that carries Ta on without end, at least partly along the named direction, and its migration barrier is its highest point over that defect's lowest form. A guest and its vacancy or extra atom travel together, within about half the cell's width, so routes on which they part are left out. Each activation energy counts from the lowest state in its own cell, so where the boundary binds the mover it can have a higher one than the crystal and still carry more. An activation energy adds the cost of forming that defect from the lowest state of Ta in the same cell, with the host's atoms taken from or given to the perfect crystal.", "known_errors": "In random cases without a gap, a second search, twice as hard and on another potential, changed the easiest direction's value by 0.03 eV on average (2% of the mean value), and by over 0.1 eV in 4 of 32, and the other direction's by 0.02 eV on average (1% of the mean value), and by over 0.1 eV in 3 of 32. In tests, mostly of metals' grain boundaries, a new search in a cell of about twice the area changed the easiest direction's value by 0.15 eV on average (8% of the mean value), and by over 0.1 eV in 7 of 12, and the other direction's by 0.13 eV on average (6% of the mean value), and by over 0.1 eV in 3 of 11. One ordered boundary or interface at 0 K isn't a real one, which is more disordered and has many routes.", "lab_check": "This sort missed its lab check, of activation energies in metals. Differences between guests in one metal were off by 0.41 eV, or 148% of their measured size. Differences between metals' self-diffusion were off by 0.50 eV, or 54% of their measured size. Most guests' measurements are of the triple product, which includes segregation, and were compared with the route's top over the guest in the perfect crystal. The median of three of our higher-energy boundaries stood for a polycrystal. Each was taken in its easiest direction, though a real polycrystal needs the harder ones too.", "clean_boundary": {"method": "r²SCAN", "crystal": "bcc", "sigma": 3, "disorientation_deg": 60.0, "energy_J_m2": 0.673, "excess_volume_A": 0.07, "work_of_separation_J_m2": 5.39, "roomiest_hole_radius_A": 1.93, "roomiest_hole_radius_in_the_bulk_A": 1.76, "repeat_in_coincidence_cells": 1, "found_by": "A search of 2,604 trials on interatomic potentials, ranked by the learned PET-MAD, varied the grains' slide, the boundary's number of atoms and its repeat, at the crystal's composition. r²SCAN relaxed the lowest candidates, and this is the lowest of those that ended soundly, or the simplest that ties with it."}, "in_the_perfect_crystal": [{"defect": "Ta on a site", "searched": {"PET-MAD": {"starts": 5, "forms": 1}, "r²SCAN": {"forms": 1}}, "forms": [{"form": "A", "Ta": {"neighbours_A": {"Mo": [2.75, 2.75, 2.75, 2.75, 2.75, 2.75, 2.75, 2.75, 3.15, 3.15, 3.15, 3.15, 3.15, 3.16]}, "next_atom_beyond_those_A": 4.46, "Voronoi_volume_A3": 15.9, "from_the_nearest_Mo_site_A": 0.0, "Bader_charge_e": 0.61}, "over_the_lowest_form_eV": {"r²SCAN": 0.0}}], "lowest_form_over_the_lowest_state_of_Ta_here_eV": {"r²SCAN": 0.0, "PBEsol": 0.0, "RPBE": 0.0}}, {"defect": "Ta in place of Mo, with one Mo vacancy", "searched": {"PET-MAD": {"starts": 25, "forms": 6, "paths": 16}, "r²SCAN": {"forms": 5, "paths": 3, "further_tops_looked_at": 1}}, "forms": [{"form": "A", "Ta": {"neighbours_A": {"Mo": [2.75, 2.75, 2.75, 2.75, 2.75, 2.75, 2.76, 2.77, 3.15, 3.15, 3.15, 3.15, 3.16, 3.16]}, "next_atom_beyond_those_A": 4.46, "Voronoi_volume_A3": 16.0, "from_the_nearest_Mo_site_A": 0.0, "Bader_charge_e": 0.61}, "emptiest_Mo_site_before_it_was_emptied": {"neighbours_A": {"Mo": [2.73, 2.73, 2.73, 2.73, 2.73, 2.73, 2.73, 2.73, 3.15, 3.15, 3.15, 3.15, 3.15, 3.15]}, "next_atom_beyond_those_A": 4.46, "Voronoi_volume_A3": 15.6}, "nearest_atom_to_that_site_now_A": 2.7, "Ta_to_that_A": 5.22, "over_the_lowest_form_eV": {"r²SCAN": 0.0}}, {"form": "B", "Ta": {"neighbours_A": {"Mo": [2.75, 2.75, 2.75, 2.75, 2.75, 2.75, 2.76, 2.76, 3.15, 3.15, 3.15, 3.15, 3.16, 3.16]}, "next_atom_beyond_those_A": 4.45, "Voronoi_volume_A3": 15.9, "from_the_nearest_Mo_site_A": 0.01, "Bader_charge_e": 0.62}, "emptiest_Mo_site_before_it_was_emptied": {"neighbours_A": {"Mo": [2.73, 2.73, 2.73, 2.73, 2.73, 2.73, 2.73, 2.73, 3.15, 3.15, 3.15, 3.15, 3.15, 3.15]}, "next_atom_beyond_those_A": 4.46, "Voronoi_volume_A3": 15.6}, "nearest_atom_to_that_site_now_A": 2.7, "Ta_to_that_A": 4.44, "over_the_lowest_form_eV": {"r²SCAN": 0.01}}, {"form": "C", "Ta": {"neighbours_A": {"Mo": [2.75, 2.75, 2.75, 2.75, 2.75, 2.75, 2.76, 2.76, 3.15, 3.15, 3.15, 3.16, 3.16, 3.16]}, "next_atom_beyond_those_A": 4.45, "Voronoi_volume_A3": 16.0, "from_the_nearest_Mo_site_A": 0.01, "Bader_charge_e": 0.61}, "emptiest_Mo_site_before_it_was_emptied": {"neighbours_A": {"Mo": [2.73, 2.73, 2.73, 2.73, 2.73, 2.73, 2.73, 2.73, 3.15, 3.15, 3.15, 3.15, 3.15, 3.15]}, "next_atom_beyond_those_A": 4.46, "Voronoi_volume_A3": 15.6}, "nearest_atom_to_that_site_now_A": 2.68, "Ta_to_that_A": 5.45, "over_the_lowest_form_eV": {"r²SCAN": 0.05}}, {"form": "D", "Ta": {"neighbours_A": {"Mo": [2.73, 2.73, 2.73, 2.76, 2.77, 2.77, 2.82, 3.1, 3.1, 3.1, 3.19, 3.19, 3.19]}, "next_atom_beyond_those_A": 4.37, "Voronoi_volume_A3": 17.7, "from_the_nearest_Mo_site_A": 0.08, "Bader_charge_e": 0.65}, "emptiest_Mo_site_before_it_was_emptied": {"neighbours_A": {"Mo": [2.73, 2.73, 2.73, 2.73, 2.73, 2.73, 2.73, 2.73, 3.15, 3.15, 3.15, 3.15, 3.15, 3.15]}, "next_atom_beyond_those_A": 4.46, "Voronoi_volume_A3": 15.6}, "nearest_atom_to_that_site_now_A": 2.65, "Ta_to_that_A": 2.65, "over_the_lowest_form_eV": {"r²SCAN": 0.06}}], "lowest_form_over_the_lowest_state_of_Ta_here_eV": {"r²SCAN": 3.06, "PBEsol": 2.98, "RPBE": 2.76}, "main_hops": [{"hop": 1, "between_forms": ["D", "D"], "atoms_that_move_A": [["Ta", 2.56]], "Ta_at_the_top": {"neighbours_A": {"Mo": [2.7, 2.7, 2.7, 2.7, 2.7, 2.7]}, "next_atom_beyond_those_A": 3.39, "Voronoi_volume_A3": 19.8, "Bader_charge_e": 0.66}, "top_over_its_two_ends_eV": {"r²SCAN": [1.34, 1.34]}, "top_over_the_lowest_form_eV": {"r²SCAN": 1.4}}, {"hop": 2, "between_forms": ["B", "D"], "atoms_that_move_A": [["Mo", 2.68]], "Mo_at_the_top": {"neighbours_A": {"Mo": [2.65, 2.66, 2.66, 2.7, 2.71, 2.71]}, "next_atom_beyond_those_A": 3.19, "Voronoi_volume_A3": 19.3, "Bader_charge_e": 0.11}, "top_over_its_two_ends_eV": {"r²SCAN": [1.41, 1.37]}, "top_over_the_lowest_form_eV": {"r²SCAN": 1.42}}], "lowest_route_in_any_direction": {"hops_in_a_repeat": 7, "repeat_A": 2.74, "highest_hop": 2, "migration_barrier_eV": {"r²SCAN": 1.42, "PBEsol": 1.32, "RPBE": 1.26}}}, {"defect": "Ta as an interstitial, or on a site beside an interstitial Mo atom", "not_calculated": "The learned potential put this defect's forms, and any routes that it found, over 1 eV above another's."}], "at_the_boundary": [{"defect": "Ta on a site", "searched": {"PET-MAD": {"starts": 28, "forms": 12}, "r²SCAN": {"forms": 12}}, "forms": [{"form": "A", "Ta": {"height_A": 1.12, "neighbours_A": {"Mo": [2.76, 2.76, 2.76, 2.77, 2.78, 2.79, 2.79, 2.81, 3.14, 3.16, 3.16, 3.17, 3.19, 3.21]}, "next_atom_beyond_those_A": 4.46, "Voronoi_volume_A3": 16.4, "from_the_nearest_Mo_site_A": 0.01, "Bader_charge_e": 0.61}, "over_the_lowest_form_eV": {"r²SCAN": 0.0}}, {"form": "B", "Ta": {"height_A": 1.18, "neighbours_A": {"Mo": [2.73, 2.73, 2.73, 2.75, 2.76, 2.77, 2.78, 2.84, 3.12, 3.12, 3.13, 3.17, 3.17]}, "next_atom_beyond_those_A": 3.7, "Voronoi_volume_A3": 16.3, "from_the_nearest_Mo_site_A": 0.06, "Bader_charge_e": 0.6}, "over_the_lowest_form_eV": {"r²SCAN": 0.09}}], "lowest_form_over_the_lowest_state_of_Ta_here_eV": {"r²SCAN": 0.0, "PBEsol": 0.0, "RPBE": 0.0}}, {"defect": "Ta in place of Mo, with one Mo vacancy", "searched": {"PET-MAD": {"starts": 292, "forms": 314, "paths": 800}, "r²SCAN": {"forms": 56, "paths": 29, "further_tops_looked_at": 19}}, "forms": [{"form": "A", "Ta": {"height_A": 1.01, "neighbours_A": {"Mo": [2.73, 2.75, 2.76, 2.77, 2.78, 2.79, 2.9, 3.07, 3.08, 3.21, 3.23, 3.24]}, "next_atom_beyond_those_A": 3.56, "Voronoi_volume_A3": 18.6, "from_the_nearest_Mo_site_A": 0.22, "Bader_charge_e": 0.64}, "emptiest_Mo_site_before_it_was_emptied": {"height_A": 1.17, "neighbours_A": {"Mo": [2.7, 2.7, 2.7, 2.71, 2.73, 2.73, 2.74, 2.77, 3.13, 3.14, 3.15, 3.16, 3.22]}, "next_atom_beyond_those_A": 3.8, "Voronoi_volume_A3": 15.8}, "nearest_atom_to_that_site_now_A": 2.49, "Ta_to_that_A": 2.49, "over_the_lowest_form_eV": {"r²SCAN": 0.0}}, {"form": "B", "Ta": {"height_A": 1.0, "neighbours_A": {"Mo": [2.73, 2.74, 2.74, 2.78, 2.78, 2.79, 2.9, 3.09, 3.11, 3.22, 3.23, 3.24]}, "next_atom_beyond_those_A": 3.62, "Voronoi_volume_A3": 18.6, "from_the_nearest_Mo_site_A": 0.23, "Bader_charge_e": 0.64}, "emptiest_Mo_site_before_it_was_emptied": {"height_A": 1.18, "neighbours_A": {"Mo": [2.7, 2.7, 2.7, 2.71, 2.73, 2.73, 2.75, 2.8, 3.12, 3.14, 3.14, 3.15, 3.16]}, "next_atom_beyond_those_A": 3.79, "Voronoi_volume_A3": 15.8}, "nearest_atom_to_that_site_now_A": 2.49, "Ta_to_that_A": 2.49, "over_the_lowest_form_eV": {"r²SCAN": 0.04}}, {"form": "C", "Ta": {"height_A": 0.97, "neighbours_A": {"Mo": [2.73, 2.74, 2.75, 2.78, 2.78, 2.79, 2.91, 3.09, 3.11, 3.22, 3.23, 3.24]}, "next_atom_beyond_those_A": 3.62, "Voronoi_volume_A3": 18.6, "from_the_nearest_Mo_site_A": 0.24, "Bader_charge_e": 0.64}, "emptiest_Mo_site_before_it_was_emptied": {"height_A": 1.19, "neighbours_A": {"Mo": [2.7, 2.7, 2.71, 2.71, 2.73, 2.73, 2.75, 2.8, 3.12, 3.14, 3.14, 3.15, 3.16]}, "next_atom_beyond_those_A": 3.8, "Voronoi_volume_A3": 15.8}, "nearest_atom_to_that_site_now_A": 2.47, "Ta_to_that_A": 2.47, "over_the_lowest_form_eV": {"r²SCAN": 0.05}}, {"form": "D", "Ta": {"height_A": 1.17, "neighbours_A": {"Mo": [2.69, 2.69, 2.7, 2.83, 2.86, 2.9, 2.96, 3.01, 3.02, 3.02, 3.26, 3.26, 3.48]}, "next_atom_beyond_those_A": 4.06, "Voronoi_volume_A3": 18.2, "from_the_nearest_Mo_site_A": 0.25, "Bader_charge_e": 0.63}, "emptiest_Mo_site_before_it_was_emptied": {"height_A": 1.19, "neighbours_A": {"Mo": [2.7, 2.7, 2.71, 2.71, 2.73, 2.73, 2.75, 2.8, 3.12, 3.14, 3.14, 3.15, 3.16]}, "next_atom_beyond_those_A": 3.8, "Voronoi_volume_A3": 15.8}, "nearest_atom_to_that_site_now_A": 2.48, "Ta_to_that_A": 2.48, "over_the_lowest_form_eV": {"r²SCAN": 0.11}}, {"form": "E", "Ta": {"height_A": 1.14, "neighbours_A": {"Mo": [2.69, 2.69, 2.7, 2.82, 2.83, 2.85, 2.94, 3.03, 3.06, 3.07, 3.25, 3.25]}, "next_atom_beyond_those_A": 3.58, "Voronoi_volume_A3": 18.2, "from_the_nearest_Mo_site_A": 0.23, "Bader_charge_e": 0.62}, "emptiest_Mo_site_before_it_was_emptied": {"height_A": 1.17, "neighbours_A": {"Mo": [2.7, 2.7, 2.7, 2.71, 2.73, 2.73, 2.74, 2.77, 3.13, 3.14, 3.15, 3.16, 3.22]}, "next_atom_beyond_those_A": 3.8, "Voronoi_volume_A3": 15.8}, "nearest_atom_to_that_site_now_A": 2.5, "Ta_to_that_A": 2.5, "over_the_lowest_form_eV": {"r²SCAN": 0.12}}, {"form": "F", "Ta": {"height_A": 1.17, "neighbours_A": {"Mo": [2.7, 2.72, 2.74, 2.75, 2.76, 2.8, 2.86, 3.09, 3.1, 3.17, 3.17, 3.19]}, "next_atom_beyond_those_A": 3.69, "Voronoi_volume_A3": 18.0, "from_the_nearest_Mo_site_A": 0.07, "Bader_charge_e": 0.66}, "emptiest_Mo_site_before_it_was_emptied": {"height_A": 1.19, "neighbours_A": {"Mo": [2.7, 2.7, 2.71, 2.71, 2.73, 2.73, 2.75, 2.8, 3.12, 3.14, 3.14, 3.15, 3.16]}, "next_atom_beyond_those_A": 3.8, "Voronoi_volume_A3": 15.8}, "nearest_atom_to_that_site_now_A": 2.54, "Ta_to_that_A": 2.66, "over_the_lowest_form_eV": {"r²SCAN": 0.18}}, {"form": "G", "Ta": {"height_A": 1.13, "neighbours_A": {"Mo": [2.71, 2.72, 2.73, 2.76, 2.76, 2.76, 2.76, 2.8, 3.12, 3.14, 3.16, 3.17, 3.17]}, "next_atom_beyond_those_A": 3.76, "Voronoi_volume_A3": 16.2, "from_the_nearest_Mo_site_A": 0.06, "Bader_charge_e": 0.54}, "emptiest_Mo_site_before_it_was_emptied": {"height_A": 1.19, "neighbours_A": {"Mo": [2.7, 2.7, 2.71, 2.71, 2.73, 2.73, 2.75, 2.8, 3.12, 3.14, 3.14, 3.15, 3.16]}, "next_atom_beyond_those_A": 3.8, "Voronoi_volume_A3": 15.8}, "nearest_atom_to_that_site_now_A": 2.54, "Ta_to_that_A": 3.83, "over_the_lowest_form_eV": {"r²SCAN": 0.24}}, {"form": "H", "Ta": {"height_A": 1.19, "neighbours_A": {"Mo": [2.71, 2.72, 2.74, 2.74, 2.75, 2.76, 2.8, 2.84, 3.08, 3.1, 3.13, 3.16]}, "next_atom_beyond_those_A": 3.69, "Voronoi_volume_A3": 16.5, "from_the_nearest_Mo_site_A": 0.07, "Bader_charge_e": 0.5}, "emptiest_Mo_site_before_it_was_emptied": {"height_A": 1.19, "neighbours_A": {"Mo": [2.7, 2.71, 2.71, 2.71, 2.73, 2.73, 2.74, 2.77, 3.13, 3.14, 3.15, 3.16, 3.22]}, "next_atom_beyond_those_A": 3.79, "Voronoi_volume_A3": 15.8}, "nearest_atom_to_that_site_now_A": 2.55, "Ta_to_that_A": 3.19, "over_the_lowest_form_eV": {"r²SCAN": 0.31}}], "lowest_form_over_the_lowest_state_of_Ta_here_eV": {"r²SCAN": 2.63, "PBEsol": 2.58, "RPBE": 2.37}, "main_hops": [{"hop": 1, "between_forms": ["F", "D"], "atoms_that_move_A": [["Ta", 2.41]], "Ta_at_the_top": {"height_A": 1.12, "neighbours_A": {"Mo": [2.68, 2.7, 2.7, 2.79, 2.8, 2.86, 2.98, 3.16, 3.19]}, "next_atom_beyond_those_A": 3.54, "Voronoi_volume_A3": 19.6, "Bader_charge_e": 0.62}, "top_over_its_two_ends_eV": {"r²SCAN": [0.81, 0.89]}, "top_over_the_lowest_form_eV": {"r²SCAN": 1.0}}, {"hop": 2, "between_forms": ["A", "C"], "atoms_that_move_A": [["Ta", 2.25]], "Ta_at_the_top": {"height_A": 0.01, "neighbours_A": {"Mo": [2.63, 2.65, 2.83, 2.84, 2.9, 2.95, 3.12, 3.16]}, "next_atom_beyond_those_A": 3.38, "Voronoi_volume_A3": 20.3, "Bader_charge_e": 0.7}, "top_over_its_two_ends_eV": {"r²SCAN": [1.03, 0.98]}, "top_over_the_lowest_form_eV": {"r²SCAN": 1.03}}, {"hop": 3, "between_forms": ["one that isn't listed", "one that isn't listed"], "atoms_that_move_A": [["Mo", 1.5]], "Mo_at_the_top": {"height_A": 1.11, "neighbours_A": {"Mo": [2.62, 2.63, 2.68, 2.84, 2.85, 2.95, 3.04, 3.11], "Ta": [2.83]}, "next_atom_beyond_those_A": 3.49, "Voronoi_volume_A3": 18.9, "Bader_charge_e": 0.0}, "top_over_the_lowest_form_eV": {"r²SCAN": 1.12}}, {"hop": 4, "between_forms": ["F", "H"], "atoms_that_move_A": [["Mo", 2.63]], "Mo_at_the_top": {"height_A": 1.14, "neighbours_A": {"Mo": [2.67, 2.67, 2.71, 2.74, 2.76, 3.1, 3.11, 3.15], "Ta": [2.7]}, "next_atom_beyond_those_A": 3.61, "Voronoi_volume_A3": 19.1, "Bader_charge_e": 0.01}, "top_over_its_two_ends_eV": {"r²SCAN": [0.97, 0.85]}, "top_over_the_lowest_form_eV": {"r²SCAN": 1.16}}, {"hop": 5, "between_forms": ["D", "one that isn't listed"], "atoms_that_move_A": [["Mo", 2.4]], "Mo_at_the_top": {"height_A": 0.24, "neighbours_A": {"Mo": [2.59, 2.62, 2.78, 2.8, 2.84, 2.9, 3.25], "Ta": [3.0]}, "next_atom_beyond_those_A": 3.28, "Voronoi_volume_A3": 19.7, "Bader_charge_e": 0.1}, "top_over_the_lowest_form_eV": {"r²SCAN": 1.32}}, {"hop": 6, "between_forms": ["one that isn't listed", "one that isn't listed"], "atoms_that_move_A": [["Mo", 2.4]], "Mo_at_the_top": {"height_A": 0.19, "neighbours_A": {"Mo": [2.59, 2.62, 2.77, 2.8, 2.84, 2.9, 3.25], "Ta": [3.01]}, "next_atom_beyond_those_A": 3.29, "Voronoi_volume_A3": 19.7, "Bader_charge_e": 0.1}, "top_over_the_lowest_form_eV": {"r²SCAN": 1.35}}, {"hop": 7, "between_forms": ["one that isn't listed", "one that isn't listed"], "atoms_that_move_A": [["Mo", 2.39]], "Mo_at_the_top": {"height_A": 0.23, "neighbours_A": {"Mo": [2.59, 2.61, 2.79, 2.79, 2.8, 2.96, 3.23], "Ta": [3.06]}, "next_atom_beyond_those_A": 3.28, "Voronoi_volume_A3": 19.8, "Bader_charge_e": 0.11}, "top_over_the_lowest_form_eV": {"r²SCAN": 1.38}}, {"hop": 8, "between_forms": ["E", "G"], "atoms_that_move_A": [["Mo", 2.39]], "Mo_at_the_top": {"height_A": 0.19, "neighbours_A": {"Mo": [2.59, 2.61, 2.8, 2.8, 2.81, 2.97, 3.23], "Ta": [3.06]}, "next_atom_beyond_those_A": 3.29, "Voronoi_volume_A3": 19.8, "Bader_charge_e": 0.11}, "top_over_its_two_ends_eV": {"r²SCAN": [1.26, 1.14]}, "top_over_the_lowest_form_eV": {"r²SCAN": 1.38}}], "lowest_route_along_[1-12]": {"hops_in_a_repeat": 26, "repeat_A": {"[1-12]": 7.72, "[1-1-1]": 0.0}, "highest_hop": 8, "migration_barrier_eV": {"r²SCAN": 1.38, "PBEsol": 1.27, "RPBE": 1.22}}, "lowest_route_along_[1-1-1]": {"hops_in_a_repeat": 7, "repeat_A": {"[1-12]": 0.0, "[1-1-1]": 2.73}, "highest_hop": 4, "migration_barrier_eV": {"r²SCAN": 1.16, "PBEsol": 1.13, "RPBE": 1.06}}}, {"defect": "Ta as an interstitial, or on a site beside an interstitial Mo atom", "not_calculated": "The learned potential put this defect's forms, and any routes that it found, over 1 eV above another's."}], "result": {"in the perfect crystal": {"carried_in_r²SCAN_by": "Ta in place of Mo, with one Mo vacancy", "activation_energy_eV": {"r²SCAN": 4.49, "PBEsol": 4.29, "RPBE": 4.02}}, "along [1-12]": {"carried_in_r²SCAN_by": "Ta in place of Mo, with one Mo vacancy", "activation_energy_eV": {"r²SCAN": 4.01, "PBEsol": 3.85, "RPBE": 3.59}}, "along [1-1-1]": {"carried_in_r²SCAN_by": "Ta in place of Mo, with one Mo vacancy", "activation_energy_eV": {"r²SCAN": 3.79, "PBEsol": 3.71, "RPBE": 3.44}}, "segregation_energy_eV_negative_if_bound": {"r²SCAN": 0.07, "PBEsol": 0.07, "RPBE": 0.06}, "easiest_top_over_the_lowest_state_in_the_perfect_crystal_eV": {"r²SCAN": 3.85, "PBEsol": 3.78, "RPBE": 3.5}, "easiest_direction_less_the_perfect_crystal_eV": {"r²SCAN": -0.7, "PBEsol": -0.59, "RPBE": -0.58}, "agreement": "The methods agree on the sign. In r²SCAN, PBEsol and RPBE the activation energy is lower along the boundary. They span 0.12 eV, or 17% of the largest.", "with_the_segregation_energy_counted": {"about": "That difference plus the segregation energy is the change in the activation energy of the flux of Ta, while it's dilute and in equilibrium with the perfect crystal. A strongly bound one soon fills its sites, and then gains less.", "easiest_direction_less_the_perfect_crystal_eV": {"r²SCAN": -0.63, "PBEsol": -0.52, "RPBE": -0.52}, "agreement": "The methods agree on the sign. In r²SCAN, PBEsol and RPBE that flux has a lower activation energy along the boundary. They span 0.11 eV, or 17% of the largest."}, "second_code": "On the same structures and the relaxations' k-points, r²SCAN gives the easiest route a migration barrier of 1.11 eV in our DFT code and 1.10 eV in VASP, 1% apart.", "log10_rates": {"about": "The common logarithm of (kT/h) exp(−E/kT), per second, with that activation energy as E. The prefactor is assumed, and entropies and correlation are left out, so it may be off by a few powers of ten.", "at_100_C": {"easiest direction": {"r²SCAN": -38.3, "PBEsol": -37.2, "RPBE": -33.6, "spread": 4.7}, "perfect crystal": {"r²SCAN": -47.8, "PBEsol": -45.1, "RPBE": -41.4, "spread": 6.4}}, "at_400_C": {"easiest direction": {"r²SCAN": -15.2, "PBEsol": -14.6, "RPBE": -12.6, "spread": 2.6}, "perfect crystal": {"r²SCAN": -20.5, "PBEsol": -19.0, "RPBE": -17.0, "spread": 3.5}}}}, "structures": {"of": "Ta in place of Mo, with one Mo vacancy, at the boundary, relaxed in r²SCAN", "cell_A": [[7.7178, 5.4573, 0.0], [-7.7178, 5.4573, 0.0], [-1.2939, -1.0299, 29.1011]], "boundary_at_z_A": 14.55, "symbols": "Mo Mo Mo Mo Mo Mo Mo Mo Mo Mo Mo Mo Mo Mo Mo Mo Mo Mo Mo Mo Mo Mo Mo Mo Mo Mo Mo Mo Mo Mo Mo Mo Mo Mo Mo Mo Mo Mo Mo Mo Mo Mo Mo Mo Mo Mo Mo Mo Mo Mo Mo Mo Mo Mo Mo Mo Mo Mo Mo Mo Mo Mo Mo Mo Mo Mo Mo Mo Mo Mo Mo Mo Mo Mo Mo Mo Mo Mo Mo Mo Mo Mo Mo Mo Mo Mo Mo Mo Mo Mo Mo Mo Mo Mo Mo Mo Mo Mo Mo Mo Mo Mo Mo Mo Mo Mo Mo Mo Mo Mo Mo Mo Mo Mo Mo Mo Mo Mo Mo Mo Mo Mo Mo Mo Mo Mo Mo Mo Mo Mo Mo Mo Mo Mo Mo Mo Mo Mo Mo Mo Mo Mo Mo Mo Mo Mo Mo Mo Mo Mo Mo Mo Mo Mo Ta", "lowest_form_A": [[3.86, 1.38, 0.01], [6.44, 2.28, 0.08], [1.28, 0.44, 0.08], [3.84, 1.32, 26.81], [1.29, -0.52, 26.82], [6.42, 0.38, 26.88], [3.86, 4.11, 0.01], [6.44, 5.01, 0.08], [1.28, 3.16, 0.08], [3.84, 4.05, 26.81], [1.29, 2.2, 26.82], [6.42, 3.11, 26.88], [3.86, 6.83, 0.01], [6.44, 7.74, 0.08], [1.28, 5.89, 0.08], [3.84, 6.77, 26.81], [1.29, 4.93, 26.82], [6.42, 5.84, 26.88], [3.86, 9.56, 0.01], [6.44, 10.47, 0.08], [1.28, 8.62, 0.08], [3.84, 9.5, 26.81], [1.29, 7.66, 26.82], [6.42, 8.56, 26.88], [5.15, 0.45, 2.28], [2.58, 2.28, 2.28], [0.0, 1.36, 2.29], [3.86, 1.37, 4.5], [1.3, 0.46, 4.51], [6.44, 2.28, 4.51], [5.15, 0.46, 6.74], [0.01, 1.37, 6.74], [2.59, 2.28, 6.74], [1.3, 0.46, 8.97], [6.45, 2.3, 8.98], [3.88, 1.38, 8.97], [0.02, 1.38, 11.18], [2.57, 2.27, 11.22], [5.16, 0.46, 11.18], [6.46, -0.42, 13.38], [3.91, 1.36, 13.43], [-0.08, 1.31, 15.67], [5.11, -0.54, 15.73], [6.41, 0.37, 17.93], [1.26, -0.53, 17.91], [3.83, 1.28, 17.93], [-0.02, 1.28, 20.15], [2.55, 0.38, 20.15], [5.13, -0.53, 20.16], [1.27, -0.53, 22.39], [3.84, 1.3, 22.39], [6.41, 0.38, 22.39], [2.56, 0.39, 24.6], [-0.01, 1.3, 24.62], [5.14, -0.53, 24.61], [5.15, 3.18, 2.28], [2.58, 5.01, 2.28], [0.0, 4.09, 2.29], [3.87, 4.1, 4.5], [1.29, 3.18, 4.51], [6.44, 5.01, 4.51], [5.15, 3.19, 6.74], [0.01, 4.1, 6.74], [2.59, 5.01, 6.74], [1.3, 3.19, 8.96], [6.44, 5.01, 8.96], [3.87, 4.1, 8.98], [0.02, 4.11, 11.19], [2.59, 5.02, 11.2], [5.16, 3.2, 11.2], [6.47, 2.33, 13.38], [1.29, 3.12, 13.38], [3.86, 4.08, 13.44], [-0.02, 4.03, 15.67], [5.1, 2.18, 15.72], [2.55, 3.09, 15.74], [6.41, 3.1, 17.93], [1.26, 2.19, 17.9], [3.84, 4.01, 17.94], [-0.02, 4.01, 20.15], [2.55, 3.1, 20.16], [5.12, 2.19, 20.15], [1.27, 2.2, 22.39], [3.84, 4.02, 22.38], [6.42, 3.11, 22.4], [2.56, 3.12, 24.6], [-0.01, 4.03, 24.61], [5.14, 2.2, 24.61], [5.15, 5.91, 2.28], [2.58, 7.74, 2.28], [0.0, 6.82, 2.29], [3.86, 6.82, 4.5], [1.3, 5.91, 4.51], [6.44, 7.74, 4.51], [5.15, 5.92, 6.74], [0.01, 6.83, 6.74], [2.59, 7.74, 6.74], [1.3, 5.92, 8.97], [6.45, 7.74, 8.98], [3.87, 6.83, 8.98], [0.02, 6.83, 11.18], [2.58, 7.74, 11.2], [5.16, 5.92, 11.2], [6.49, 5.07, 13.39], [1.29, 5.91, 13.4], [3.87, 6.8, 13.45], [-0.02, 6.74, 15.68], [5.11, 4.91, 15.72], [2.57, 5.81, 15.76], [6.41, 5.82, 17.93], [1.26, 4.93, 17.94], [3.84, 6.73, 17.95], [-0.02, 6.75, 20.15], [2.55, 5.83, 20.16], [5.13, 4.92, 20.16], [1.27, 4.93, 22.39], [3.84, 6.75, 22.39], [6.42, 5.84, 22.39], [2.56, 5.84, 24.6], [-0.01, 6.76, 24.62], [5.14, 4.93, 24.62], [5.15, 8.64, 2.28], [2.58, 10.47, 2.28], [0.0, 9.55, 2.29], [3.87, 9.56, 4.5], [1.3, 8.64, 4.51], [6.44, 10.47, 4.51], [5.15, 8.65, 6.74], [0.01, 9.56, 6.74], [2.58, 10.47, 6.74], [1.3, 8.65, 8.97], [6.44, 10.47, 8.97], [3.87, 9.56, 8.99], [0.04, 9.6, 11.22], [2.58, 10.49, 11.22], [5.16, 8.65, 11.2], [6.47, 7.75, 13.36], [1.29, 8.68, 13.39], [3.88, 9.55, 13.42], [-0.05, 9.47, 15.68], [5.12, 7.65, 15.74], [2.56, 8.5, 15.73], [6.41, 8.56, 17.94], [1.26, 7.65, 17.94], [3.82, 9.48, 17.92], [-0.02, 9.47, 20.14], [2.55, 8.56, 20.15], [5.12, 7.66, 20.15], [1.27, 7.66, 22.39], [3.84, 9.48, 22.39], [6.42, 8.57, 22.39], [2.56, 8.57, 24.6], [-0.01, 9.48, 24.61], [5.14, 7.66, 24.61], [2.47, 0.33, 15.56]], "top_of_the_easiest_route_A": [[3.86, 1.38, 0.01], [6.44, 2.28, 0.08], [1.28, 0.44, 0.08], [3.84, 1.32, 26.81], [1.29, -0.52, 26.82], [6.42, 0.38, 26.88], [3.86, 4.11, 0.01], [6.44, 5.01, 0.08], [1.28, 3.16, 0.08], [3.84, 4.05, 26.81], [1.29, 2.2, 26.82], [6.42, 3.11, 26.88], [3.86, 6.83, 0.01], [6.44, 7.74, 0.08], [1.28, 5.89, 0.08], [3.84, 6.77, 26.81], [1.29, 4.93, 26.82], [6.42, 5.84, 26.88], [3.86, 9.56, 0.01], [6.44, 10.47, 0.08], [1.28, 8.62, 0.08], [3.84, 9.5, 26.81], [1.29, 7.66, 26.82], [6.42, 8.56, 26.88], [5.14, 0.46, 2.28], [2.57, 2.29, 2.28], [-0.0, 1.37, 2.29], [3.85, 1.38, 4.5], [1.28, 0.47, 4.51], [6.42, 2.3, 4.51], [5.13, 0.49, 6.74], [-0.01, 1.4, 6.74], [2.56, 2.31, 6.74], [1.27, 0.49, 8.97], [6.41, 2.32, 8.97], [3.84, 1.41, 8.97], [-0.0, 1.43, 11.19], [2.56, 2.34, 11.19], [5.13, 0.5, 11.2], [6.44, -0.39, 13.39], [1.24, 0.51, 13.34], [3.86, 1.38, 13.43], [-0.01, 1.32, 15.7], [5.13, -0.51, 15.74], [6.41, 0.36, 17.92], [1.25, -0.59, 17.96], [3.83, 1.25, 17.99], [-0.01, 1.27, 20.15], [2.56, 0.35, 20.16], [5.14, -0.55, 20.17], [1.27, -0.54, 22.39], [3.85, 1.28, 22.39], [6.42, 0.37, 22.39], [2.56, 0.38, 24.6], [-0.01, 1.29, 24.62], [5.14, -0.53, 24.61], [5.14, 3.19, 2.28], [2.57, 5.02, 2.28], [-0.0, 4.1, 2.29], [3.85, 4.11, 4.5], [1.28, 3.2, 4.51], [6.42, 5.03, 4.51], [5.13, 3.22, 6.74], [-0.01, 4.13, 6.74], [2.56, 5.04, 6.74], [1.27, 3.22, 8.97], [6.42, 5.05, 8.98], [3.85, 4.14, 8.97], [0.0, 4.15, 11.2], [2.55, 5.07, 11.2], [5.13, 3.23, 11.21], [6.34, 2.35, 13.54], [1.32, 3.24, 13.5], [3.81, 4.18, 13.38], [0.01, 4.03, 15.68], [3.46, 2.74, 15.69], [6.38, 3.06, 17.9], [1.29, 2.17, 17.91], [3.87, 4.01, 18.0], [-0.02, 4.0, 20.14], [2.56, 3.09, 20.17], [5.14, 2.18, 20.16], [1.27, 2.18, 22.38], [3.85, 4.01, 22.39], [6.42, 3.1, 22.4], [2.56, 3.11, 24.6], [-0.01, 4.02, 24.61], [5.14, 2.19, 24.62], [5.14, 5.92, 2.28], [2.57, 7.74, 2.28], [-0.0, 6.83, 2.29], [3.85, 6.84, 4.5], [1.28, 5.93, 4.51], [6.42, 7.76, 4.51], [5.13, 5.94, 6.74], [-0.01, 6.85, 6.74], [2.56, 7.76, 6.74], [1.27, 5.96, 8.97], [6.42, 7.78, 8.97], [3.84, 6.86, 8.97], [-0.03, 6.88, 11.21], [2.55, 7.79, 11.2], [5.13, 5.97, 11.18], [6.41, 5.1, 13.39], [1.25, 6.0, 13.42], [3.85, 6.88, 13.44], [-0.04, 6.77, 15.67], [5.11, 4.88, 15.73], [2.58, 5.71, 15.75], [6.42, 5.82, 17.94], [1.29, 4.88, 17.92], [3.86, 6.72, 17.95], [-0.01, 6.72, 20.14], [2.56, 5.82, 20.17], [5.14, 4.91, 20.16], [1.27, 4.92, 22.39], [3.85, 6.74, 22.39], [6.43, 5.83, 22.4], [2.56, 5.84, 24.6], [-0.01, 6.75, 24.62], [5.14, 4.92, 24.62], [5.14, 8.65, 2.28], [2.57, 10.47, 2.28], [-0.0, 9.56, 2.29], [3.85, 9.57, 4.5], [1.28, 8.66, 4.51], [6.42, 10.48, 4.51], [5.13, 8.67, 6.74], [-0.01, 9.58, 6.74], [2.56, 10.49, 6.74], [1.27, 8.68, 8.97], [6.42, 10.51, 8.97], [3.84, 9.59, 8.97], [-0.04, 9.58, 11.2], [2.56, 10.51, 11.19], [5.13, 8.69, 11.19], [6.44, 7.82, 13.38], [1.24, 8.71, 13.41], [3.85, 9.58, 13.45], [-0.05, 9.45, 15.71], [5.14, 7.63, 15.73], [2.56, 8.41, 15.74], [6.43, 8.54, 17.94], [1.26, 7.62, 17.94], [3.85, 9.44, 17.93], [-0.02, 9.45, 20.14], [2.56, 8.54, 20.16], [5.14, 7.64, 20.16], [1.27, 7.65, 22.38], [3.85, 9.47, 22.39], [6.42, 8.55, 22.39], [2.56, 8.57, 24.61], [-0.01, 9.48, 24.62], [5.14, 7.65, 24.62], [2.51, 0.22, 15.71]]}, "run_times": ["search for forms and paths on the learned potential PET-MAD, 17 runs (127 to 156 atoms): 3 to 3,267 s each on 8 vCPUs (AMD EPYC, Intel Xeon).", "search for forms and paths on the learned potential PET-MAD, 2 runs (155 to 157 atoms): 3,202 to 9,569 s each on 16 vCPUs (AMD EPYC).", "force constants on the learned potential PET-MAD, from which DFT's optimiser starts, 24 runs (155 to 156 atoms): 39 to 236 s each on 8 vCPUs (AMD EPYC, Intel Xeon).", "r²SCAN relaxations of forms, paths and saddles in our DFT code, 26 runs (155 to 156 atoms): 14 to 201 s each on one H100.", "r²SCAN single point, with a search for lower electronic states, in our DFT code, 25 runs (127 to 156 atoms): 33 to 70 s each on one H100.", "PBEsol stresses of the perfect crystal, for its lattice, in our DFT code (1 atoms): 5 s on 16 vCPUs (AMD EPYC).", "PBEsol single point, with a search for lower electronic states, in our DFT code, 13 runs (127 to 156 atoms): 22 to 35 s each on one H100.", "RPBE stresses of the perfect crystal, for its lattice, in our DFT code (1 atoms): 4 s on 16 vCPUs (AMD EPYC).", "RPBE single point, with a search for lower electronic states, in our DFT code, 12 runs (127 to 156 atoms): 17 to 29 s each on one H100.", "r²SCAN single point, with a search for lower electronic states, in our DFT code (156 atoms): 59 s on one H200.", "RPBE single point, with a search for lower electronic states, in our DFT code (156 atoms): 25 s on one H200.", "r²SCAN relaxations of forms, paths and saddles in our DFT code, 8 runs (127 to 128 atoms): 218 to 1,618 s each on 8 vCPUs (AMD EPYC, AMD EPYC 9755, Intel Xeon 6975P-C).", "r²SCAN single point, with a search for lower electronic states, in our DFT code (128 atoms): 265 s on 16 vCPUs (AMD EPYC).", "PBEsol single point, with a search for lower electronic states, in our DFT code (128 atoms): 143 s on 16 vCPUs (AMD EPYC).", "RPBE single point, with a search for lower electronic states, in our DFT code (128 atoms): 108 s on 16 vCPUs (AMD EPYC)."]}